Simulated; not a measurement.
{"formula": "ScOs2", "space_group": "P6_3/mmc", "property": "relaxed structure and ground state", "method": {"name": "PBEsol", "program": "dft", "in_general": "The crystal is relaxed with density functional theory in a plane-wave PAW code, using PBEsol, a GGA functional, with spin. DFT starts from a learned potential's guess (PET-MAD or PET-OMat) where that lies near the starting structure, and from the starting structure too where the guess goes far. A few collinear magnetic orders are tried wherever a moment survives, and the relaxation keeps the starting symmetry unless such an order lowers it. All this is at 0 K, for perfectly ordered crystals, without zero-point energy, spin–orbit coupling, a Hubbard U or long-range dispersion forces."}, "structure": {"cell": {"a": 5.164, "c": 8.454}, "sites": [["Sc", "4f", "1/3", "2/3", 0.0669], ["Os", "2a", 0, 0, 0], ["Os", "6h", 0.8268, 0.6536, 0.25]], "relaxed_in": "PBEsol", "starting_structure": "a calculated one from the Materials Project", "before_relaxation": {"space_group": "P6_3/mmc", "cell": {"a": 5.177, "c": 8.597}, "sites": [["Sc", "4f", "1/3", "2/3", 0.067], ["Os", "2a", 0, 0, 0], ["Os", "6h", 0.8272, 0.6544, 0.25]]}}, "values": {"volume_Å3_per_atom": 16.27, "density_g_per_cm3": 14.47, "formation_energy_eV_per_atom": -0.352, "band_gap_eV": 0.0, "magnetic_order": "none"}, "notes_on_the_results": {"notes": ["Relaxed ScOs₂: space group P6_3/mmc, 12 atoms in the primitive cell, 16.27 Å³ per atom, 14.47 g/cm³", "Neighbours: Sc has 12 Os (6 at 3.01, 3 at 3.03 and 3 at 3.04 Å) and 4 Sc (1 at 3.10 and 3 at 3.19 Å). Os1 has 6 Os at 2.62 Å and 6 Sc at 3.03 Å [icosahedron]. Os2 has 6 Os (2 at 2.48, 2 at 2.62 and 2 at 2.68 Å) and 6 Sc (4 at 3.01 and 2 at 3.04 Å) [icosahedron].", "Formation energy: −0.352 eV per atom, from hcp Sc (space group P6_3/mmc) and hcp Os (space group P6_3/mmc).", "Magnetism: no moments. No lower state came from starting with parallel or opposed spins.", "Band gap (PBEsol): none, so it is a metal. The density of states at the Fermi level, averaged over about 0.1 eV, is 0.92 per eV per atom."]}, "run_times": {"this_calculation": ["PBEsol single point, 14 runs (12 atoms): from 6 s (75 k-points, spin-polarised) to 19 s (245 k-points, spin-polarised, light settings) on 4 vCPUs (AMD EPYC), summing to 2.5 min.", "PBEsol single point, 4 runs (spin-polarised, light settings): from 7 s to 36 s (both of those: 12 atoms, 245 k-points) on 16 vCPUs, summing to 75 s.", "PBEsol relaxation (12 atoms, 245 k-points, 6 steps): 10 s on 4 vCPUs (AMD EPYC).", "PBEsol relaxation (12 atoms, 600 k-points, 5 steps): 9 s on 16 vCPUs (AMD EPYC).", "PBEsol single point with band energies (12 atoms, 320 k-points, bands at 125 k-points): 15 s on 4 vCPUs (AMD EPYC).", "Together these used 34 vCPU-minutes."]}}